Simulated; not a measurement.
{"formula": "Hf4NbRh3", "space_group": "Pmmm", "property": "relaxed structure and formation energy", "method": {"name": "r²SCAN", "program": "dft", "known_error": "On alloys and other crystals with few anions or none in our tests, it missed measured formation enthalpies by 0.05 eV per atom and volumes by 1.5% on average. Its competing phases and elements may have used any of our builds. Put on one zero, their energies agreed within 0.13 meV per atom in nine of ten, but about one magnetic run in fifty ended in another state."}, "notes": ["A learned potential took the relaxation's first steps, and DFT finished it. No distortion of lower symmetry was looked for, except any that an order of spins or orbitals brings, so the crystal may be unstable against one.", "The values with spin–orbit coupling rest on a further run, with no atom moved. All the others leave it out.", "The hull is built from a list of measured and predicted phases of these elements, in the same method. Most of those were relaxed by a learned potential and then loosely by DFT, which in a few left the potential's cell as it was.", "In our tests the cohesive energies of 22 transition metals missed by 0.4 eV per atom on average, and a compound carries its elements' errors in proportion.", "The states at the Fermi level are averaged over about 0.1 eV.", "A label such as Hf1 counts that element's sites, in the structure's order.", "The formation energy is relative to hcp Hf, bcc Nb and fcc Rh.", "Our list of phases has no other structure of this formula, so none was compared."], "structure": {"cell": {"a": 3.338, "b": 4.57, "c": 9.283}, "sites": [["Hf", "1a", 0, 0, 0], ["Hf", "1c", 0, 0, 0.5], ["Hf", "2r", 0, 0.5, 0.2559], ["Nb", "1f", 0.5, 0.5, 0], ["Rh", "1h", 0.5, 0.5, 0.5], ["Rh", "2s", 0.5, 0, 0.2622]], "relaxed_in": "r²SCAN", "before_relaxation": {"source": "a calculated one from the Alexandria database", "space_group": "Pmmm", "cell": {"a": 3.339, "b": 4.609, "c": 9.328}, "sites": [["Hf", "1a", 0, 0, 0], ["Hf", "1c", 0, 0, 0.5], ["Hf", "2r", 0, 0.5, 0.2555], ["Nb", "1f", 0.5, 0.5, 0], ["Rh", "1h", 0.5, 0.5, 0.5], ["Rh", "2s", 0.5, 0, 0.2608]]}}, "values": {"formation_energy_eV_per_atom": -0.677, "energy_above_hull_meV_per_atom": 41, "cohesive_energy_eV_per_atom": 6.7, "band_gap_eV": 0.0, "states_at_fermi_level_per_eV_per_atom": 0.58, "unenhanced_sommerfeld_coefficient_mJ_per_K2_per_mol_of_atoms": 1.37, "density_g_per_cm3": 13.08, "volume_Å3_per_atom": 17.7, "magnetic_order": "none", "formation_energy_with_spin_orbit_eV_per_atom": -0.684, "band_gap_with_spin_orbit_eV": 0.0, "states_at_fermi_level_with_spin_orbit_per_eV_per_atom": 0.59, "dimensions_of_bonding": 3, "is_polar": false, "nearest_neighbours_Å": {"Hf–Rh": 2.77, "Hf–Nb": 2.83}, "neighbours": {"Hf1": "4 Nb at 2.83 Å, 4 Rh at 2.95 Å and 6 Hf (4 at 3.30 and 2 at 3.34 Å)", "Hf2": "8 Rh (4 at 2.77 and 4 at 2.83 Å) and 6 Hf (4 at 3.22 and 2 at 3.34 Å)", "Hf3": "6 Rh (2 at 2.81 and 4 at 2.83 Å), 2 Nb at 2.90 Å and 6 Hf (2 at 3.22, 2 at 3.30 and 2 at 3.34 Å)", "Nb": "8 Hf (4 at 2.83 and 4 at 2.90 Å), 2 Nb at 3.34 Å and 4 Rh at 3.34 Å", "Rh1": "8 Hf (4 at 2.81 and 4 at 2.83 Å) and 4 Rh at 3.18 Å", "Rh2": "8 Hf (2 at 2.77, 4 at 2.83 and 2 at 2.95 Å), 4 Rh (2 at 3.18 and 2 at 3.34 Å) and 2 Nb at 3.34 Å"}, "lowest_mixture_of_other_formulas": [{"formula": "HfRh", "space_group": "Cmcm", "share_of_atoms": 0.5, "formation_energy_eV_per_atom": -0.946, "structure_is_by_analogy": true}, {"formula": "Hf2Nb2Rh", "space_group": "I4/mmm", "share_of_atoms": 0.312, "formation_energy_eV_per_atom": -0.403, "structure_is_from": "Alexandria"}, {"formula": "Hf2Rh", "space_group": "Fd-3m", "share_of_atoms": 0.188, "formation_energy_eV_per_atom": -0.639, "structure_is_from": "the Materials Project"}], "energy_above_that_mixture_meV_per_atom": 41}, "notes_on_the_results": {"notes": ["No lower state came from starting with parallel or opposed spins."]}, "run_times": {"relaxation_and_ground_state": ["The learned potential PET-MAD, first guess at the structure, which DFT may not use (8 atoms): 15 s on 4 vCPUs (AMD EPYC).", "r²SCAN single point, 10 runs (8 atoms): from 11 s (288 k-points, light settings) to 27 s (616 k-points) on 4 vCPUs (AMD EPYC), summing to 2.7 min.", "r²SCAN single point, 5 runs (16 atoms, spin-polarised, light settings): from 12 s (144 k-points) to 20 s (135 k-points) on 16 vCPUs (AMD EPYC), summing to 85 s.", "r²SCAN relaxation, 2 runs (8 atoms): 12 s (252 k-points, 5 steps) and 12 s (616 k-points, 4 steps) on 16 vCPUs (AMD EPYC).", "r²SCAN single point with band energies (8 atoms, 288 k-points, bands at 269 k-points): 9 s on 16 vCPUs (AMD EPYC).", "r²SCAN single point with density of states (8 atoms, 180 k-points, 1,440-point k-mesh for the density of states): 10 s on 16 vCPUs (AMD EPYC).", "r²SCAN+SOC single point with density of states (8 atoms, 180 k-points, 1,440-point k-mesh for the density of states): 31 s on 16 vCPUs (AMD EPYC).", "Together these used 54 vCPU-minutes."]}}